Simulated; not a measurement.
{"material": "amorphous SiO₂/largely crystalline HfO₂ with an oxide layer of 50% Ag and 50% Sn", "family": "dipole layers between amorphous silica and largely crystalline hafnia", "design": {"dopant": "Ag", "codopant": "Sn", "share": 50}, "added_cations_1e14_per_cm2": {"Ag": 3.63, "Sn": 3.63}, "method": "Learned potentials made this structure. NEP89 quenched the two films, and PET-MAD relaxed them, and then, with every mass set to 25 u, melted the middle of the stack at 5000 K, held it at 3200 K for 4.5 ps, cooled it to 1400 K in 9 ps and then to 100 K, and relaxed it. r²SCAN at 500 eV (PAW, Γ point, dipole correction) then relaxed it for up to 12 steps, towards 0.12 eV/Å. Atoms tagged 0 stayed where the potentials put them, and those tagged 2 moved as one body. The undoped stacks' and crystalline oxides' values were calculated beforehand in the DFT code, with the same PAW files. A threshold shift is the vacuum step of a blank, which is the same stack with a layer of HfO₂, less this stack's.", "check_against_measurements": "This method missed its check: for six elements, differences between mean shifts were 0.32 V off, where 0.25 was allowed and predicting no change gives 0.44. That supports a large change's direction, and not its size. The other quantities are unchecked. No measured shift was compared for Ag. No measured shift was compared for Sn.", "limits": "There is no silicon channel, gate metal or fixed charge, and the layer was put at the interface by hand. The potentials have no explicit long-range electrostatics. PET-MAD's energies favour large dipoles more than r²SCAN's do, so it probably exaggerates differences between layers. The slab's free faces can set its gap. The melt's height is fixed by an assumed volume for each oxide, which the added thickness mostly repeats.", "note": "This is one small glass. Its step scatters from glass to glass by 0.6 to 1.2 V, depending on the layer, so only the mean of many is a prediction. A state's shares are as the DFT code divides it among the atoms, and another division would give other shares.", "zero_of_the_shifts": "The blank only adds HfO₂ to HfO₂, which should shift nothing, yet its vacuum step lies 0.26 ± 0.05 V from that of the stack with no layer, for an unknown cause. So the zero of these shifts is unsure by about that much, and those from the blank were mostly more negative than the measured ones.", "threshold_shift_of_all_cells_V": {"mean": -0.548, "standard_error": 0.089, "cells": 108, "mean_from_the_stack_with_no_layer": -0.274}, "r2SCAN": {"vacuum_step_hafnia_less_silica_eV": -0.589, "slab_gap_eV": 2.095, "highest_filled_state_shares": {"O": 0.39, "Si": 0.01, "Hf": 0.01, "Sn": 0.01, "Ag": 0.59}, "lowest_empty_state_shares": {"O": 0.55, "Si": 0.03, "Hf": 0.03, "Sn": 0.27, "Ag": 0.11}, "threshold_shift_V": -1.029, "largest_force_left_eV_per_angstrom": 0.073, "dopants": {"Ag": {"effective_coordination_number": 4.3, "oxygen_bond_angstrom": 2.402, "share_of_its_oxygens_on_Si": 0.62, "share_of_its_oxygens_on_Hf": 0.5}, "Sn": {"effective_coordination_number": 4.53, "oxygen_bond_angstrom": 1.998, "share_of_its_oxygens_on_Si": 0.44, "share_of_its_oxygens_on_Hf": 0.56}}, "Si_O_Si_bridges": 42, "oxygens_on_one_Si": 12, "O_O_bonds": 0}, "structure_from_the_learned_potentials": {"cell_angstrom": [10.5, 10.5, 29.0], "elements": "O O O O O O Si Si O Si Si O Si Si O O O Si O O O O O Si O Si O O O O O O Si O O Si Si Si O Si O O O O Si O O O Si O O Si Si Si O Si O O O Si O Si O O O Si O O O Si O O O Hf O Hf O O Hf O O O O O Hf Hf O O O O O O Hf O Hf O O O O Hf O O O O O O Hf Hf Hf Hf O O Hf O O O Hf Hf O O O Hf O O O Hf Hf Hf O Hf O O O Hf Hf O O Hf O O O O O Hf Sn O O O Ag O Ag O O O Sn O Sn O Ag O Ag Sn", "tags": "010010110101110000001111100001100101110110010101000011100010001111111111211221122212122212112112111122211112121122222122212122222121121112112111111111111111111111", "positions_angstrom": [[6.141, 8.973, 7.45], [4.53, 2.259, 17.648], [9.391, 1.949, 9.21], [10.166, 5.298, 6.404], [1.002, 7.771, 9.996], [6.963, 2.756, 8.562], [8.347, 3.191, 9.304], [1.132, 10.392, 13.157], [1.742, 6.793, 5.632], [4.569, 8.677, 10.572], [8.683, 5.002, 7.01], [5.999, 2.852, 12.521], [8.792, 5.964, 12.603], [6.594, 7.834, 16.105], [5.403, 3.307, 6.604], [3.148, 7.397, 7.808], [1.824, 9.548, 8.133], [3.17, 6.574, 6.404], [3.683, 3.306, 8.582], [4.172, 9.455, 9.199], [5.282, 1.112, 14.504], [9.686, 6.406, 13.844], [7.809, 7.132, 12.062], [2.983, 3.876, 9.987], [5.381, 7.338, 10.176], [0.199, 6.823, 6.154], [8.494, 9.266, 6.726], [4.538, 7.1, 5.675], [6.724, 8.22, 5.154], [3.253, 2.842, 11.206], [1.195, 3.766, 12.574], [7.877, 6.436, 6.788], [0.592, 8.653, 8.72], [1.401, 4.336, 10.074], [10.077, 9.801, 9.203], [9.026, 0.419, 9.691], [1.686, 7.841, 11.454], [6.394, 2.139, 13.936], [7.638, 0.006, 8.964], [8.677, 0.371, 12.912], [1.434, 6.899, 15.315], [3.407, 5.007, 6.655], [8.854, 4.558, 8.583], [1.603, 6.329, 12.023], [5.357, 8.448, 6.093], [9.791, 5.38, 11.441], [4.016, 9.436, 6.435], [3.085, 2.76, 14.011], [8.147, 7.855, 5.944], [7.968, 3.675, 6.324], [6.979, 1.038, 6.617], [7.304, 10.127, 7.437], [2.388, 2.59, 12.573], [5.156, 5.772, 10.017], [7.921, 1.62, 13.669], [4.506, 4.257, 7.571], [0.11, 7.644, 7.556], [5.345, 5.358, 8.484], [5.541, 9.384, 11.672], [3.329, 9.028, 7.883], [9.567, 7.525, 5.176], [6.842, 2.643, 6.952], [8.048, 3.279, 10.873], [10.144, 0.409, 13.582], [3.231, 8.277, 11.374], [6.969, 3.947, 11.852], [3.668, 5.3, 10.383], [7.878, 6.894, 15.826], [6.156, 5.022, 11.005], [0.857, 4.97, 11.498], [0.948, 9.001, 12.321], [8.786, 0.408, 11.302], [10.409, 3.621, 23.844], [3.287, 9.365, 18.445], [10.468, 7.858, 20.048], [10.407, 10.312, 22.318], [5.158, 9.193, 22.031], [6.965, 5.324, 20.223], [5.256, 6.551, 19.635], [5.157, 6.471, 21.832], [5.158, 3.942, 22.022], [6.906, 3.622, 23.841], [5.708, 7.723, 14.669], [8.657, 9.197, 22.026], [5.045, 1.335, 19.648], [6.907, 5.06, 22.312], [10.41, 6.428, 23.784], [10.405, 1.178, 23.795], [10.353, 2.621, 19.908], [1.657, 9.192, 22.027], [10.441, 5.332, 20.128], [8.716, 8.118, 18.28], [1.657, 7.719, 23.415], [8.662, 2.903, 18.059], [3.31, 3.988, 18.373], [8.658, 3.946, 22.029], [10.386, 0.098, 20.168], [3.322, 0.091, 20.182], [6.724, 2.537, 19.677], [7.006, 9.307, 18.483], [5.165, 1.22, 21.834], [8.658, 6.474, 21.829], [3.404, 8.868, 23.846], [8.63, 5.448, 18.281], [3.624, 7.783, 19.64], [1.569, 2.853, 18.101], [9.885, 6.707, 15.761], [1.658, 2.472, 23.42], [8.682, 6.779, 19.789], [5.157, 7.721, 23.418], [3.445, 5.323, 20.118], [5.288, 4.908, 18.302], [10.41, 5.058, 22.312], [3.408, 6.425, 23.787], [1.662, 6.469, 21.829], [10.406, 8.869, 23.842], [3.407, 10.306, 22.317], [10.391, 9.266, 18.549], [6.907, 6.428, 23.786], [6.908, 8.87, 23.844], [8.659, 1.226, 21.834], [1.597, 1.498, 19.686], [1.659, 3.939, 22.025], [1.582, 8.078, 18.164], [3.409, 3.619, 23.843], [3.408, 5.058, 22.313], [8.657, 7.724, 23.414], [5.159, 2.474, 23.416], [3.41, 1.177, 23.787], [8.638, 1.48, 19.691], [1.654, 1.219, 21.837], [10.178, 4.803, 16.359], [5.859, 7.481, 17.558], [6.908, 10.312, 22.319], [10.447, 4.126, 18.406], [8.699, 0.139, 18.198], [7.008, 9.366, 16.405], [8.658, 2.474, 23.421], [3.481, 4.234, 16.284], [1.602, 0.085, 18.185], [6.912, 1.179, 23.795], [6.967, 0.105, 20.172], [5.15, 10.225, 18.403], [1.711, 6.69, 19.704], [6.569, 8.337, 12.984], [3.414, 2.593, 19.899], [1.784, 1.103, 12.313], [6.819, 7.844, 19.95], [3.872, 6.404, 15.788], [7.81, 4.71, 13.019], [8.757, 0.281, 15.845], [1.689, 5.352, 18.223], [6.294, 3.279, 15.129], [7.947, 9.579, 13.507], [4.366, 2.564, 15.645], [3.565, 8.904, 16.518], [7.11, 4.132, 18.546], [10.33, 8.807, 16.343], [1.514, 4.441, 14.982], [1.992, 10.16, 14.478], [8.209, 4.101, 15.658], [1.766, 8.75, 15.82]]}, "structure_after_r2SCAN": {"cell_angstrom": [10.5, 10.5, 29.0], "elements": "O O O O O O Si Si O Si Si O Si Si O O O Si O O O O O Si O Si O O O O O O Si O O Si Si Si O Si O O O O Si O O O Si O O Si Si Si O Si O O O Si O Si O O O Si O O O Si O O O Hf O Hf O O Hf O O O O O Hf Hf O O O O O O Hf O Hf O O O O Hf O O O O O O Hf Hf Hf Hf O O Hf O O O Hf Hf O O O Hf O O O Hf Hf Hf O Hf O O O Hf Hf O O Hf O O O O O Hf Sn O O O Ag O Ag O O O Sn O Sn O Ag O Ag Sn", "tags": "010010110101110000001111100001100101110110010101000011100010001111111111211221122212122212112112111122211112121122222122212122222121121112112111111111111111111111", "positions_angstrom": [[6.141, 8.973, 7.45], [4.615, 2.168, 17.563], [9.391, 1.949, 9.21], [10.166, 5.298, 6.404], [1.014, 7.765, 9.985], [6.963, 2.756, 8.562], [8.349, 3.189, 9.305], [1.176, 10.352, 13.146], [1.742, 6.793, 5.632], [4.572, 8.676, 10.57], [8.683, 5.002, 7.01], [6.015, 2.859, 12.51], [8.829, 5.961, 12.545], [6.704, 7.789, 16.011], [5.403, 3.307, 6.604], [3.148, 7.397, 7.808], [1.824, 9.548, 8.133], [3.17, 6.574, 6.404], [3.683, 3.306, 8.582], [4.172, 9.455, 9.199], [5.334, 1.052, 14.423], [9.744, 6.416, 13.761], [7.863, 7.127, 11.965], [2.995, 3.858, 9.985], [5.375, 7.333, 10.168], [0.199, 6.823, 6.154], [8.494, 9.266, 6.726], [4.538, 7.1, 5.675], [6.724, 8.22, 5.154], [3.273, 2.807, 11.179], [1.21, 3.708, 12.53], [7.877, 6.436, 6.788], [0.592, 8.653, 8.72], [1.418, 4.315, 10.043], [10.077, 9.801, 9.203], [9.032, 0.419, 9.683], [1.697, 7.807, 11.448], [6.443, 2.094, 13.887], [7.638, 0.006, 8.964], [8.728, 0.35, 12.884], [1.524, 6.828, 15.209], [3.407, 5.007, 6.655], [8.854, 4.558, 8.583], [1.621, 6.287, 11.992], [5.357, 8.448, 6.093], [9.811, 5.332, 11.394], [4.016, 9.436, 6.435], [3.125, 2.686, 13.965], [8.147, 7.855, 5.944], [7.968, 3.675, 6.324], [6.979, 1.038, 6.617], [7.304, 10.127, 7.437], [2.408, 2.536, 12.538], [5.16, 5.766, 10.021], [7.962, 1.601, 13.592], [4.506, 4.257, 7.571], [0.11, 7.644, 7.556], [5.345, 5.358, 8.484], [5.562, 9.386, 11.647], [3.329, 9.028, 7.883], [9.567, 7.525, 5.176], [6.842, 2.643, 6.952], [8.049, 3.272, 10.868], [10.193, 0.396, 13.561], [3.239, 8.258, 11.37], [6.982, 3.954, 11.849], [3.682, 5.276, 10.394], [7.966, 6.821, 15.747], [6.172, 5.028, 10.998], [0.873, 4.927, 11.474], [0.96, 8.953, 12.333], [8.825, 0.399, 11.282], [10.574, 3.588, 23.73], [3.464, 9.316, 18.321], [10.639, 7.817, 19.936], [10.572, 10.278, 22.204], [5.323, 9.16, 21.917], [7.128, 5.272, 20.104], [5.413, 6.509, 19.524], [5.322, 6.438, 21.718], [5.323, 3.908, 21.908], [7.07, 3.589, 23.727], [5.808, 7.68, 14.586], [8.822, 9.163, 21.911], [5.195, 1.291, 19.539], [7.072, 5.027, 22.198], [10.575, 6.394, 23.669], [10.57, 1.145, 23.681], [10.515, 2.577, 19.794], [1.822, 9.158, 21.912], [10.595, 5.292, 20.012], [8.872, 8.072, 18.186], [1.822, 7.686, 23.301], [8.819, 2.859, 17.972], [3.452, 3.943, 18.289], [8.823, 3.913, 21.915], [10.557, 0.061, 20.053], [3.475, 0.04, 20.057], [6.865, 2.491, 19.539], [7.169, 9.266, 18.386], [5.33, 1.187, 21.72], [8.822, 6.44, 21.715], [3.569, 8.834, 23.732], [8.789, 5.408, 18.176], [3.779, 7.739, 19.52], [1.728, 2.798, 18.001], [9.977, 6.649, 15.682], [1.822, 2.439, 23.306], [8.847, 6.733, 19.684], [5.322, 7.687, 23.304], [3.596, 5.288, 20.003], [5.438, 4.854, 18.196], [10.575, 5.025, 22.198], [3.573, 6.392, 23.673], [1.827, 6.435, 21.715], [10.571, 8.835, 23.728], [3.572, 10.272, 22.203], [10.548, 9.22, 18.45], [7.072, 6.395, 23.672], [7.073, 8.836, 23.73], [8.824, 1.193, 21.72], [1.763, 1.443, 19.571], [1.824, 3.906, 21.911], [1.743, 8.029, 18.039], [3.574, 3.586, 23.728], [3.573, 5.024, 22.198], [8.822, 7.69, 23.3], [5.324, 2.441, 23.302], [3.575, 1.144, 23.673], [8.794, 1.441, 19.583], [1.818, 1.186, 21.723], [10.286, 4.743, 16.243], [5.969, 7.433, 17.464], [7.073, 10.278, 22.205], [10.602, 4.071, 18.306], [8.863, 0.091, 18.103], [7.146, 9.314, 16.311], [8.823, 2.44, 23.307], [3.635, 4.187, 16.217], [1.777, 0.032, 18.057], [7.077, 1.146, 23.68], [7.134, 0.066, 20.059], [5.312, 10.172, 18.297], [1.876, 6.648, 19.59], [6.632, 8.322, 12.909], [3.573, 2.555, 19.817], [1.813, 1.046, 12.268], [6.972, 7.796, 19.836], [4.037, 6.376, 15.902], [7.832, 4.732, 12.998], [8.973, 0.17, 15.766], [1.833, 5.31, 18.112], [6.354, 3.206, 15.1], [8.016, 9.539, 13.449], [4.428, 2.483, 15.578], [3.721, 8.8, 16.383], [7.265, 4.092, 18.42], [10.456, 8.74, 16.259], [1.672, 4.448, 14.926], [2.043, 10.124, 14.461], [8.258, 4.094, 15.589], [1.894, 8.656, 15.754]]}, "run_times": ["melt and quench of 2 cells with the learned potential PET-MAD, 64 runs (162 atoms): 2,588 to 4,811 s each on 4 vCPUs (AMD EPYC, Intel Xeon).", "r²SCAN relaxation, 127 runs (162 atoms): 123 to 1,212 s each on 16 vCPUs (AMD EPYC, Intel Xeon).", "HSE06 single point, 3 runs (162 atoms): 427 to 565 s each on 16 vCPUs (AMD EPYC)."]}